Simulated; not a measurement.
{"formula": "RbSb2S4", "space_group": "P-1", "property": "refractive index and optical absorption", "method": {"name": "r²SCAN+rVV10 by independent particles, moved to HSE06's gap, without excitons, local fields, phonons or spin–orbit coupling", "program": "dft", "known_error": "In our tests on 54 crystals with direct gaps over 1.2 eV, it missed the refractive index measured below the gap by 3% on average, while Abbe numbers were about a quarter too high, and absorption near the edge was often only half the measured."}, "notes": ["If p, d or f levels of Sb form a band edge, spin–orbit coupling mixes them, which can brighten a weak or forbidden transition, though not one that parity forbids, and can shrink the spread between polarisations.", "The onsets share the error of HSE06's gap. In our tests on 150 semiconductors to which it gave 1 to 4 eV, HSE06 missed the measured gap by 0.3 eV on average, and was up to about 1 eV too narrow in ionic ones.", "Coordinates of k are in the reciprocal axes of the conventional cell.", "The remaining notes are on the crystal's structure and ground state.", "The gap in r²SCAN+rVV10 is typically 20 to 30% too narrow, by our tests."], "structure": {"cell": {"a": 6.267, "b": 6.727, "c": 9.362, "alpha": 81.13, "beta": 87.52, "gamma": 75.16}, "sites": [["Rb", "2i", 0.1795, 0.1718, 0.0675], ["Sb", "2i", 0.1619, 0.1829, 0.5519], ["Sb", "2i", 0.4282, 0.5968, 0.6768], ["S", "2i", 0.088, 0.4817, 0.7215], ["S", "2i", 0.2114, 0.8484, 0.3978], ["S", "2i", 0.3132, 0.9295, 0.7734], ["S", "2i", 0.3993, 0.5783, 0.0763]], "relaxed_in": "r²SCAN+rVV10", "starting_structure": "a calculated one from the Open Quantum Materials Database"}, "values": {"refractive_index_at_long_wavelengths": 2.73, "electronic_permittivity": 7.44, "refractive_index_at_589_nm": 3.08, "refractive_index_at_589_nm_by_polarisation": {"at 18° from a": 2.79, "at 28° from c": 3.2, "at 20° from b": 3.24}, "birefringence_at_long_wavelengths": 0.326, "birefringence_at_589_nm": 0.443, "abbe_number": null, "onset_of_direct_absorption_at_1_per_μm_eV": 2.44, "onset_above_band_gap_eV": 0.56, "onset_of_direct_absorption_at_10_per_μm_eV": 2.72, "direct_absorption_at_589_nm_per_μm": 0, "efficiency_of_an_ideal_solar_cell_0.5_μm_thick_by_direct_absorption_percent": 10.6}, "ground_state": {"method": "r²SCAN+rVV10", "program": "dft", "energy_above_hull_meV_per_atom": 0, "magnetic_order": "none"}, "notes_on_the_results": {"notes": ["Every transition is moved up by 0.47 eV, which makes the least direct gap 2.33 eV, as in HSE06. The band gap in HSE06 is 1.88 eV, and without phonons nothing is absorbed between the two.", "The transition across r²SCAN+rVV10's least direct gap, at a point near k = (0.53, 0.33, 0.08), is weak: its Kane energy 2|p|²/m is 0.19 eV, as a mean over polarisations. The first transition at that point whose mean Kane energy is 1 eV or more lies 0.76 eV higher.", "Some polarisation reaches 1 per μm at 2.36 eV, and at 2.62 eV all of them do, a spread of 0.27 eV. The first polarisation lies at 43° from c and the last at 39° from a, 85° apart.", "Up to 9 eV, the mean ε₂, smoothed by 0.1 eV, has a peak of 11 at 4.6 eV.", "The mean index rises by 0.4944 from 656 to 486 nm, for an Abbe number of 4.2, which doesn't count, since the crystal absorbs at or near those wavelengths.", "Sunlight (AM1.5G) offers 17.4 mA/cm² above the band gap of 1.88 eV, of which a film 500 nm thick on a mirror, with no reflection at its front, absorbs 7.4 by direct transitions. With only the radiative loss of a perfect absorber with that gap, a film's efficiency would be 10.6%. With so indirect a gap a real film also absorbs with a phonon's help, as silicon does, and could be far more efficient."]}, "run_times": {"this_property": ["HSE06 single point with band energies (14 atoms, 48 k-points, bands at 7 k-points): 86 s on 32 vCPUs (Intel Xeon).", "r²SCAN+rVV10 single point with independent-particle optics (14 atoms, 60 k-points, 131 bands, k·p interpolation between the k-points): 23 s on 16 vCPUs (Intel Xeon).", "r²SCAN+rVV10 single point with independent-particle optics (14 atoms, 60 k-points, 1 k-point for the optics, 26 empty bands): 28 s on 16 vCPUs (Intel Xeon).", "Together these used 59 vCPU-minutes."]}}